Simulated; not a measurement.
{"formula": "BP", "space_group": "F-43m", "property": "the electronic and static permittivities, Born charges and optical vibrations at Γ", "method": {"name": "the dielectric response, starting from the crystal as relaxed in HSEsol", "program": "our DFT code", "run_in": "HSEsol", "as_run": ["Our DFT code calculated the response to a field and the vibrations at Γ by perturbation theory in HSEsol, for the relaxed crystal."], "by_quantity": ["birefringence: HSEsol, of the electrons alone, at long wavelengths; in size", "refractive index: HSEsol, of the electrons alone, at long wavelengths"], "in_general": "Perturbation theory gives the electronic permittivity and, except in most magnets, the Born charges. Where it can't take the ground state's functional, another stands in. Harmonic vibrations give the ions' part. Against measurements, r²SCAN's electronic permittivity was typically 5% off (HSE06's 2%), at worst 31% high or 66% low, and the top frequency 3%. Across 120 crystals, r²SCAN's static permittivity was typically 4% off below 20, and 21% above. Our DFT code gives the electrons' response and force constants. A repeat uses VASP. Our own scripts take slopes where runs give only forces or Berry phases, impose symmetry and sum rules, find the modes, and apply Gonze and Lee's formulas."}, "notes": ["Our DFT code calculated the response to a field and the vibrations at Γ by perturbation theory in HSEsol, for the relaxed crystal."], "values": {"electronic_permittivity": 8.4, "static_permittivity": 8.5, "refractive_index": 2.899, "birefringence": 0, "lowest_optical_vibration_at_Γ_in_cm⁻¹": 850, "highest_vibration_at_Γ_without_the_longitudinal_shift_in_cm⁻¹": 850, "highest_vibration_at_Γ_with_the_longitudinal_shift_in_cm⁻¹": 855}, "structure": {"cell": {"a": 4.507}, "sites": [["B", "4a", 0, 0, 0], ["P", "4c", 0.25, 0.25, 0.25]], "relaxed_in": "HSEsol", "starting_structure": "a measured one from the Crystallography Open Database"}, "notes_on_the_results": {"notes": ["Electronic permittivity ε∞, with the ions held: 8.40. Well below the gap and above the vibrations, the mean gives a refractive index of 2.899.", "Born charges in e, as means over directions: B −0.52, P +0.52.", "Static permittivity, with the ions free and the cell held: 8.50. The ions' part comes from the vibration at 850 cm⁻¹, whose kinetic energy is 74% B and 26% P.", "Optical vibrations at Γ, without the longitudinal shift, in cm⁻¹: 850* (×3). Those marked * are infrared-active. With the field that a long polar wave brings, the highest frequency in any direction is 855 cm⁻¹."]}, "run_times": {"this_calculation": ["Our DFT code, HSEsol DFPT Γ-point phonons with their ground state (2 atoms, 7×7×7 k-mesh): 23 s on 16 vCPUs (Intel Xeon).", "Our DFT code, HSEsol single point (2 atoms, 5×5×5 k-mesh): 2 s on 16 vCPUs (Intel Xeon).", "Our DFT code, HSEsol DFPT permittivity and Born charges with their ground state (2 atoms, 5×5×5 k-mesh, 6×6×6 k-mesh for the field's response in a reduced basis, 4×4×4 k-mesh for the exact exchange in that response): 21 s on 16 vCPUs (Intel Xeon).", "Together these used 12 vCPU-minutes."]}}